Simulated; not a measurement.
{"material": "amorphous SiO₂/largely crystalline HfO₂ with an oxide layer of 50% Mg and 50% Nb", "family": "dipole layers between amorphous silica and largely crystalline hafnia", "design": {"dopant": "Nb", "codopant": "Mg", "share": 50}, "added_cations_1e14_per_cm2": {"Mg": 3.63, "Nb": 3.63}, "method": "Learned potentials made this structure. NEP89 quenched the two films, and PET-MAD relaxed them, and then, with every mass set to 25 u, melted the middle of the stack at 5000 K, held it at 3200 K for 4.5 ps, cooled it to 1400 K in 9 ps and then to 100 K, and relaxed it. r²SCAN at 500 eV (PAW, Γ point, dipole correction) then relaxed it for up to 12 steps, towards 0.12 eV/Å. Atoms tagged 0 stayed where the potentials put them, and those tagged 2 moved as one body. The undoped stacks' and crystalline oxides' values were calculated beforehand in the DFT code, with the same PAW files. A threshold shift is the vacuum step of a blank, which is the same stack with a layer of HfO₂, less this stack's.", "check_against_measurements": "This method missed its check: for six elements, differences between mean shifts were 0.32 V off, where 0.25 was allowed and predicting no change gives 0.44. That supports a large change's direction, and not its size. The other quantities are unchecked. No measured shift was compared for Nb.", "limits": "There is no silicon channel, gate metal or fixed charge, and the layer was put at the interface by hand. The potentials have no explicit long-range electrostatics. PET-MAD's energies favour large dipoles more than r²SCAN's do, so it probably exaggerates differences between layers. The slab's free faces can set its gap. The melt's height is fixed by an assumed volume for each oxide, which the added thickness mostly repeats.", "note": "This is one small glass. Its step scatters from glass to glass by 0.6 to 1.2 V, depending on the layer, so only the mean of many is a prediction. A state's shares are as the DFT code divides it among the atoms, and another division would give other shares.", "zero_of_the_shifts": "The blank only adds HfO₂ to HfO₂, which should shift nothing, yet its vacuum step lies 0.26 ± 0.05 V from that of the stack with no layer, for an unknown cause. So the zero of these shifts is unsure by about that much, and those from the blank were mostly more negative than the measured ones. This layer's mean shift is negative from the blank and positive from the stack with no layer, so the calculation doesn't show which way it moves a threshold.", "threshold_shift_of_all_cells_V": {"mean": -0.062, "standard_error": 0.082, "cells": 128, "mean_from_the_stack_with_no_layer": 0.203}, "r2SCAN": {"vacuum_step_hafnia_less_silica_eV": -1.402, "slab_gap_eV": 3.231, "highest_filled_state_shares": {"Si": 0.0, "O": 0.94, "Hf": 0.03, "Mg": 0.02, "Nb": 0.01}, "lowest_empty_state_shares": {"Si": 0.0, "O": 0.32, "Hf": 0.08, "Mg": 0.0, "Nb": 0.6}, "threshold_shift_V": -0.224, "largest_force_left_eV_per_angstrom": 0.11, "dopants": {"Mg": {"effective_coordination_number": 4.06, "oxygen_bond_angstrom": 1.961, "share_of_its_oxygens_on_Si": 0.36, "share_of_its_oxygens_on_Hf": 0.64}, "Nb": {"effective_coordination_number": 4.69, "oxygen_bond_angstrom": 1.929, "share_of_its_oxygens_on_Si": 0.1, "share_of_its_oxygens_on_Hf": 0.8}}, "Si_O_Si_bridges": 43, "oxygens_on_one_Si": 10, "O_O_bonds": 0}, "structure_from_the_learned_potentials": {"cell_angstrom": [10.5, 10.5, 29.0], "elements": "Si Si O O Si O O Si O Si Si Si O O O O Si Si O O O O Si O O O O O Si O Si O O O O O Si O Si O Si O O O O O O O O O Si O Si Si Si Si O Si O O O O O Si Si O O O O O O Si O O O O O O Hf O O O O O Hf O O Hf O Hf O O Hf O O O Hf Hf O Hf Hf O O Hf O O O O Hf Hf O Hf Hf Hf O O O O Hf O O O O O O O Hf O Hf Hf O O Hf O O O O Hf Hf Hf O Hf O O O O O O O Mg O O Nb O Mg Nb Nb Nb O O O O O Mg O Mg", "tags": "1001111011100101110100101010010110101001110001111110100011100001001110101122122121122222211111211212222112122221212111122211111121222121212111221111111111111111111111", "positions_angstrom": [[4.114, 9.231, 16.796], [10.06, 7.42, 6.324], [2.42, 7.739, 7.462], [3.342, 8.133, 9.869], [8.935, 1.256, 11.733], [0.661, 3.52, 9.444], [6.592, 5.117, 10.449], [6.4, 3.985, 6.87], [5.59, 10.209, 10.651], [2.503, 1.066, 12.238], [6.443, 2.045, 12.91], [7.18, 6.887, 6.018], [9.618, 8.591, 7.376], [6.105, 0.397, 13.111], [2.889, 2.609, 8.386], [0.378, 9.602, 9.77], [10.15, 3.581, 10.683], [7.858, 4.779, 9.517], [6.654, 5.325, 5.928], [10.305, 5.017, 11.436], [2.307, 5.9, 5.667], [6.117, 7.909, 5.287], [5.397, 4.228, 11.129], [0.992, 3.598, 6.86], [4.232, 4.188, 10.003], [8.722, 7.001, 5.458], [9.509, 7.747, 11.263], [6.251, 1.048, 8.434], [8.091, 9.01, 7.74], [5.927, 2.708, 11.51], [3.432, 8.661, 8.312], [2.06, 0.852, 10.653], [1.254, 0.747, 13.3], [0.709, 1.144, 8.308], [8.624, 3.529, 10.172], [4.889, 4.062, 7.44], [10.067, 6.378, 10.557], [2.571, 5.163, 8.141], [4.986, 8.916, 5.912], [1.061, 6.787, 10.037], [1.55, 0.159, 9.29], [9.579, 10.266, 12.088], [0.806, 8.001, 5.42], [0.138, 6.085, 7.085], [6.625, 2.439, 6.289], [5.494, 8.451, 12.765], [7.922, 1.036, 10.52], [1.692, 7.275, 16.253], [10.231, 2.211, 11.536], [8.932, 6.005, 9.458], [2.216, 7.546, 10.895], [2.778, 10.134, 8.305], [10.382, 9.115, 11.241], [1.266, 2.675, 8.195], [3.678, 4.028, 8.506], [6.469, 0.862, 6.809], [4.943, 4.935, 12.481], [5.127, 9.873, 12.192], [4.876, 5.421, 17.89], [7.447, 4.266, 8.07], [7.717, 10.283, 6.753], [4.834, 8.659, 7.518], [3.55, 8.438, 5.225], [6.809, 0.198, 9.716], [1.484, 5.181, 6.915], [7.299, 7.582, 7.503], [3.053, 2.499, 12.557], [7.698, 9.421, 9.234], [8.083, 1.964, 12.918], [5.354, 0.035, 5.884], [2.847, 6.79, 12.137], [2.321, 7.546, 5.848], [2.756, 9.61, 17.717], [7.437, 6.16, 18.228], [3.625, 4.328, 23.724], [6.07, 7.822, 23.771], [5.076, 0.821, 19.95], [6.39, 6.07, 21.959], [7.507, 0.822, 22.239], [8.541, 10.374, 14.708], [3.669, 6.067, 21.763], [0.153, 9.505, 18.13], [0.056, 2.593, 18.074], [8.924, 9.57, 21.762], [7.508, 4.321, 22.245], [8.878, 7.822, 23.72], [3.624, 0.823, 23.714], [2.259, 7.819, 22.241], [6.066, 0.818, 23.764], [1.175, 7.752, 18.275], [5.265, 2.563, 18.039], [10.313, 7.77, 19.919], [9.21, 9.534, 19.674], [5.073, 7.757, 19.651], [8.872, 0.824, 23.716], [4.525, 9.894, 15.413], [1.745, 7.368, 13.978], [10.172, 6.07, 23.348], [1.444, 4.562, 16.617], [2.259, 4.321, 22.245], [4.924, 9.568, 23.343], [6.389, 2.572, 21.957], [1.144, 9.571, 21.961], [3.389, 5.809, 16.389], [7.73, 9.632, 18.273], [6.069, 4.317, 23.775], [6.831, 4.191, 16.563], [8.918, 2.575, 21.763], [4.921, 6.068, 23.351], [2.256, 0.822, 22.243], [3.668, 2.578, 21.764], [9.057, 6.161, 19.578], [7.51, 7.82, 22.244], [3.979, 2.574, 19.669], [1.14, 6.069, 21.954], [2.512, 7.978, 20.001], [4.439, 7.66, 16.977], [7.77, 7.858, 20.06], [9.187, 2.625, 19.674], [8.876, 4.328, 23.721], [3.672, 9.568, 21.758], [1.139, 2.57, 21.954], [2.487, 0.66, 19.981], [6.573, 0.92, 16.331], [2.556, 4.208, 20.092], [10.368, 4.443, 19.683], [1.135, 0.815, 18.228], [5.128, 4.262, 20.003], [10.171, 9.569, 23.35], [3.975, 5.982, 19.678], [0.82, 7.818, 23.771], [0.815, 0.822, 23.772], [4.921, 2.57, 23.35], [10.29, 0.839, 19.783], [0.819, 4.318, 23.771], [7.814, 0.838, 20.16], [3.628, 7.821, 23.713], [3.851, 9.586, 19.692], [10.17, 2.571, 23.348], [6.511, 7.966, 18.194], [2.398, 5.971, 18.399], [6.565, 0.902, 18.51], [6.395, 9.569, 21.951], [8.918, 6.072, 21.762], [5.182, 9.782, 17.993], [6.853, 8.522, 16.084], [0.464, 6.046, 14.124], [7.755, 2.571, 18.317], [0.649, 0.753, 16.16], [0.16, 5.919, 15.996], [1.331, 8.633, 11.887], [3.603, 10.345, 12.42], [1.338, 4.066, 18.396], [0.485, 8.899, 14.549], [5.456, 2.887, 16.016], [6.535, 4.326, 18.304], [6.666, 10.045, 15.139], [0.0, 0.106, 14.586], [2.525, 2.514, 18.195], [3.945, 4.104, 15.592], [5.734, 2.718, 14.132], [3.544, 6.64, 14.567], [10.161, 6.396, 17.825], [4.649, 6.762, 12.962], [7.846, 4.379, 20.048], [3.996, 3.678, 13.703]]}, "structure_after_r2SCAN": {"cell_angstrom": [10.5, 10.5, 29.0], "elements": "Si Si O O Si O O Si O Si Si Si O O O O Si Si O O O O Si O O O O O Si O Si O O O O O Si O Si O Si O O O O O O O O O Si O Si Si Si Si O Si O O O O O Si Si O O O O O O Si O O O O O O Hf O O O O O Hf O O Hf O Hf O O Hf O O O Hf Hf O Hf Hf O O Hf O O O O Hf Hf O Hf Hf Hf O O O O Hf O O O O O O O Hf O Hf Hf O O Hf O O O O Hf Hf Hf O Hf O O O O O O O Mg O O Nb O Mg Nb Nb Nb O O O O O Mg O Mg", "tags": "1001111011100101110100101010010110101001110001111110100011100001001110101122122121122222211111211212222112122221212111122211111121222121212111221111111111111111111111", "positions_angstrom": [[4.466, 9.244, 16.786], [10.06, 7.42, 6.324], [2.42, 7.739, 7.462], [3.386, 8.132, 9.859], [9.043, 1.246, 11.699], [0.678, 3.561, 9.42], [6.616, 5.154, 10.411], [6.4, 3.985, 6.87], [5.653, 10.249, 10.658], [2.656, 1.07, 12.215], [6.58, 2.074, 12.855], [7.18, 6.887, 6.018], [9.618, 8.591, 7.376], [6.258, 0.429, 13.084], [2.889, 2.609, 8.386], [0.441, 9.596, 9.781], [10.18, 3.595, 10.668], [7.893, 4.801, 9.501], [6.654, 5.325, 5.928], [10.335, 5.014, 11.452], [2.307, 5.9, 5.667], [6.117, 7.909, 5.287], [5.452, 4.222, 11.092], [0.992, 3.598, 6.86], [4.257, 4.178, 9.997], [8.722, 7.001, 5.458], [9.58, 7.749, 11.28], [6.251, 1.048, 8.434], [8.091, 9.01, 7.74], [6.036, 2.719, 11.457], [3.432, 8.661, 8.312], [2.154, 0.844, 10.65], [1.397, 0.799, 13.266], [0.709, 1.144, 8.308], [8.651, 3.553, 10.17], [4.889, 4.062, 7.44], [10.122, 6.378, 10.573], [2.571, 5.163, 8.141], [4.986, 8.916, 5.912], [1.134, 6.764, 10.086], [1.581, 0.176, 9.297], [9.682, 10.271, 12.078], [0.806, 8.001, 5.42], [0.138, 6.085, 7.085], [6.625, 2.439, 6.289], [5.672, 8.476, 12.747], [8.016, 1.027, 10.49], [2.012, 7.285, 16.257], [10.324, 2.206, 11.469], [8.985, 6.017, 9.464], [2.296, 7.545, 10.916], [2.778, 10.134, 8.305], [10.47, 9.107, 11.256], [1.266, 2.675, 8.195], [3.678, 4.028, 8.506], [6.469, 0.862, 6.809], [5.033, 4.92, 12.457], [5.26, 9.897, 12.206], [5.238, 5.432, 17.877], [7.447, 4.266, 8.07], [7.717, 10.283, 6.753], [4.834, 8.659, 7.518], [3.55, 8.438, 5.225], [6.861, 0.219, 9.711], [1.484, 5.181, 6.915], [7.299, 7.582, 7.503], [3.261, 2.482, 12.531], [7.709, 9.418, 9.231], [8.212, 1.998, 12.866], [5.354, 0.035, 5.884], [3.018, 6.839, 12.137], [2.321, 7.546, 5.848], [3.115, 9.607, 17.714], [7.806, 6.163, 18.191], [3.996, 4.33, 23.706], [6.442, 7.824, 23.754], [5.451, 0.824, 19.936], [6.762, 6.072, 21.942], [7.878, 0.824, 22.221], [8.807, 10.46, 14.674], [4.041, 6.069, 21.745], [0.516, 9.51, 18.129], [0.414, 2.611, 18.076], [9.295, 9.572, 21.745], [7.879, 4.323, 22.228], [9.249, 7.824, 23.702], [3.995, 0.825, 23.697], [2.63, 7.821, 22.223], [6.437, 0.819, 23.746], [1.529, 7.761, 18.286], [5.619, 2.572, 18.026], [10.676, 7.769, 19.915], [9.569, 9.541, 19.654], [5.44, 7.765, 19.617], [9.243, 0.826, 23.698], [4.834, 9.943, 15.407], [2.007, 7.417, 14.004], [10.543, 6.072, 23.33], [1.805, 4.573, 16.62], [2.63, 4.323, 22.228], [5.295, 9.57, 23.325], [6.76, 2.574, 21.939], [1.515, 9.572, 21.943], [3.734, 5.846, 16.375], [8.086, 9.634, 18.248], [6.441, 4.319, 23.757], [7.176, 4.181, 16.543], [9.289, 2.577, 21.745], [5.292, 6.07, 23.333], [2.627, 0.824, 22.226], [4.04, 2.58, 21.747], [9.416, 6.167, 19.565], [7.882, 7.822, 22.227], [4.341, 2.568, 19.651], [1.511, 6.071, 21.936], [2.878, 7.989, 19.997], [4.807, 7.674, 16.942], [8.131, 7.861, 20.034], [9.55, 2.619, 19.656], [9.247, 4.33, 23.703], [4.043, 9.57, 21.741], [1.51, 2.572, 21.936], [2.864, 0.678, 19.968], [6.883, 0.955, 16.314], [2.927, 4.218, 20.069], [10.732, 4.45, 19.691], [1.489, 0.833, 18.221], [5.502, 4.261, 19.989], [10.542, 9.571, 23.332], [4.353, 5.988, 19.664], [1.192, 7.82, 23.753], [1.186, 0.824, 23.755], [5.292, 2.572, 23.332], [10.661, 0.844, 19.775], [1.19, 4.32, 23.753], [8.187, 0.839, 20.133], [3.999, 7.823, 23.696], [4.219, 9.592, 19.679], [10.541, 2.573, 23.33], [6.869, 7.968, 18.153], [2.768, 5.99, 18.399], [6.924, 0.908, 18.485], [6.766, 9.571, 21.934], [9.289, 6.074, 21.745], [5.536, 9.79, 17.975], [7.177, 8.581, 16.041], [0.752, 6.076, 14.12], [8.116, 2.574, 18.299], [0.959, 0.799, 16.17], [0.495, 5.9, 16.001], [1.416, 8.625, 11.903], [3.72, 10.322, 12.443], [1.697, 4.093, 18.403], [0.759, 8.946, 14.603], [5.769, 2.911, 15.996], [6.903, 4.326, 18.285], [6.941, 10.096, 15.101], [0.252, 0.149, 14.624], [2.883, 2.53, 18.181], [4.261, 4.131, 15.609], [5.925, 2.755, 14.1], [3.822, 6.666, 14.55], [10.531, 6.37, 17.837], [4.848, 6.769, 12.904], [8.205, 4.385, 20.016], [4.157, 3.675, 13.722]]}, "run_times": ["melt and quench of 2 cells with the learned potential PET-MAD, 64 runs (166 atoms): 3,460 to 5,289 s each on 4 vCPUs (AMD EPYC).", "r²SCAN relaxation, 128 runs (166 atoms): 103 to 1,461 s each on 16 vCPUs (AMD EPYC, Intel Xeon).", "HSE06 single point, 4 runs (166 atoms): 423 to 511 s each on 16 vCPUs (AMD EPYC)."]}